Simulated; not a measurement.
{"property": "charge levels of a point defect", "host": "monoclinic ZrO₂", "formula": "ZrO2", "space_group": "P2_1/c", "defect": "Si on a site of Zr", "symbol": "Si_Zr", "method": "The defects' values and the gaps are calculated by DFT, and not measured. The main ones are the hybrid HSE06's, with PBE0's and r²SCAN's beside them where those were obtained. The program is the DFT code, a plane-wave PAW code, at 420 eV, with one mean-value k-point in each supercell. In every functional the cell is held at r²SCAN's lattice, and the host's sites and the distances between them are r²SCAN's. At each charge r²SCAN relaxed many starts in the small cell (sites, bonds made or broken, spins and random moves), and the best of those in the main cell. HSE06 then relaxed the best few at the charges that might be stable, with further starts where a carrier might settle on one atom. PBE0, whose gap is wider, relaxed HSE06's lowest states again. Charged cells have Kumagai and Oba's correction (Phys. Rev. B 89, 195205), by our own code, with the static permittivity. Band edges are the perfect crystal's in the same functional, a hybrid's from a coarse mesh plus r²SCAN's change to a fine one, and they aren't shifted to the measured gap. As a check of the size, r²SCAN's lowest structures were relaxed again in the large cell. There is no spin–orbit coupling, dispersion term or vibrational energy. Each run's spin is collinear and fixed. Open shells with no net spin were tried only on dangling bonds in a covalent crystal, or where some moments had turned over by themselves. Holes on separate anions were mostly tried only with parallel spins, so their net spin is undecided.", "known_error": "Against 60 measured levels of pairs, most of them in Si and none a deep one in an oxide, this method's HSE06 missed by 0.09 eV on average and by at most 0.42, so close levels or spins may be in the wrong order, and 14 of the 60 came out metastable or at or beyond a band's edge. Against 18 measured binding energies HSE06 missed by 0.21 eV on average and by at most 0.74, nearly always binding too strongly. Other functionals' values weren't checked against measurements. Levels in wide-gap oxides and nitrides are probably less sure, since they move with the share of exact exchange. The large cell moved about 95% of r²SCAN's levels and bindings by 0.09 eV or less, though it tends to move a layered host's further. Searching 61 defects again, with three times the random moves, found a lower state in HSE06 for 5 of them, by 0.2 to 0.5 eV, and at 7 of 183 stable charges.", "definitions": "Each charge has the lowest sites, shape and spin that were found for it, so a level may join states on unlike sites. Levels are thermodynamic. Stable charges, structures and unlabelled values are HSE06's. A level at or just beyond an edge is of a localised state, and may lie inside the real gap, above all where HSE06's is too narrow. Another functional's values are for the same charges, from its own valence band, and may lie outside its own gap. They're left out where no such state was obtained in it, or its lowest isn't counted. A state isn't counted if a carrier has over 30% of its weight spread on the far half of the atoms, so shallow, hydrogen-like levels are missing, and such a donor or acceptor shows as charged across the gap. Nor is one in which the host breaks down at an extreme charge, by joining its anions with more holes than the parts bring or by further atoms leaving their sites, though most that have a milder charge's shape do count, as do most pairs with v_O at +2. Such states weren't searched in full. A state's energy is its cell's less the perfect cell's, with its electrons exchanged at the valence band's top and no reservoir for its atoms. Its nearest atoms are in Å from its middle. An atom's moment is the spin in its share of the cell, which can be a neighbour's dangling bond's. A small v is a vacancy.", "notes_with_values_in_HSE06_unless_they_name_another_method": ["Some of these results are doubtful; see the notes after them."], "band_gap_eV": {"HSE06": 5.21, "PBE0": 5.97, "r2SCAN": 4.16}, "stable_charges_in_HSE06": [1, 0, -1, -2], "charge_transition_levels": [{"transition": "(+1/0)", "above_valence_band_eV": {"HSE06": 0.76, "PBE0": 1.15, "r2SCAN": 0.15, "r2SCAN_in_the_large_cell": 0.14}, "below_conduction_band_in_HSE06_eV": 4.45}, {"transition": "(0/-1)", "above_valence_band_eV": {"HSE06": 4.74, "PBE0": 5.12, "r2SCAN": 3.94, "r2SCAN_in_the_large_cell": 3.98}, "below_conduction_band_in_HSE06_eV": 0.47}, {"transition": "(-1/-2)", "above_valence_band_eV": {"HSE06": 4.83, "PBE0": 5.23, "r2SCAN": 4.2, "r2SCAN_in_the_large_cell": 4.2}, "below_conduction_band_in_HSE06_eV": 0.38}], "states": [{"method": "HSE06", "charge": 1, "stable_for_fermi_levels_eV": [0.0, 0.76], "net_spin_μB": 1, "structure": "One Si lies between the sites, with 4 O at 1.62 to 1.70 Å. A 7-fold site of Zr is empty, 1.43 Å from the Si. Its largest moments, in μB, are 0.81 on O.", "energy_eV": {"HSE06": 3553.49}, "of_which_Kumagai_Oba_correction_eV": -0.067, "nearest_atoms": ["Si -0.47 0.30 0.45", "O -1.18 0.90 -0.87", "O -0.73 -1.31 0.46", "O 0.97 1.00 0.86", "O -1.41 1.16 1.57", "O 2.14 -1.54 -1.59", "O -0.29 -0.97 -2.65", "O 1.72 1.40 -1.77", "O 1.74 -1.52 1.40", "Zr -2.54 2.42 -0.07"], "next_state_found": {"method": "HSE06", "higher_by_eV": {"HSE06": 0.07}, "net_spin_μB": 1, "structure": "One Si lies 0.60 Å from a 7-fold site of Zr, with 4 O at 1.64 to 1.68 Å. Of the host's other atoms, these have drawn apart: Zr–O from 2.27 to 3.16 Å. Its largest moments, in μB, are 0.57 on O and 0.39 on O."}}, {"method": "HSE06", "charge": 0, "stable_for_fermi_levels_eV": [0.76, 4.74], "net_spin_μB": 0, "structure": "One Si lies 0.78 Å from a 7-fold site of Zr, with 4 O at 1.63 to 1.70 Å.", "energy_eV": {"HSE06": 3554.246}, "of_which_Kumagai_Oba_correction_eV": 0, "nearest_atoms": ["Si 0.00 0.00 0.00", "O -0.63 -1.04 1.09", "O -0.97 1.34 0.06", "O -0.51 -0.47 -1.51", "O 1.59 -0.50 -0.35", "O 1.73 2.15 -0.90", "Zr -2.05 0.89 -1.87", "O 1.74 -0.77 2.29"], "next_state_found": {"method": "HSE06", "higher_by_eV": {"HSE06": 0.05}, "net_spin_μB": 0, "structure": "One Si lies 0.55 Å from a 7-fold site of Zr, with 4 O at 1.64 to 1.71 Å."}}, {"method": "HSE06", "charge": -1, "stable_for_fermi_levels_eV": [4.74, 4.83], "net_spin_μB": 1, "structure": "One Si lies 0.66 Å from a 7-fold site of Zr, with 3 O at 1.66 to 1.69 Å. Its largest moments, in μB, are 0.60 on Si.", "energy_eV": {"HSE06": 3558.985}, "of_which_Kumagai_Oba_correction_eV": 0.203, "nearest_atoms": ["Si 0.00 0.00 0.00", "O 0.61 -1.26 -0.90", "O 1.19 1.17 0.08", "O 0.22 -0.53 1.59", "O -2.29 -1.06 0.94", "O -1.82 1.86 1.10", "O -1.35 1.79 -1.74", "O -1.84 -1.00 -1.99", "Zr 1.96 0.65 2.07"], "next_state_found": {"method": "HSE06", "higher_by_eV": {"HSE06": 0.38}, "net_spin_μB": 1, "structure": "One Si lies 0.79 Å from a 7-fold site of Zr, with 4 O at 1.63 to 1.70 Å. Its largest moments, in μB, are 0.21 on Zr."}}, {"method": "HSE06", "charge": -2, "stable_for_fermi_levels_eV": [4.83, 5.21], "net_spin_μB": 0, "structure": "One Si lies 0.52 Å from a 7-fold site of Zr, with 3 O at 1.76 to 1.81 Å.", "energy_eV": {"HSE06": 3563.816}, "of_which_Kumagai_Oba_correction_eV": 0.569, "nearest_atoms": ["Si 0.00 0.00 0.00", "O 0.76 -1.35 -0.83", "O 1.40 1.08 0.15", "O 0.34 -0.61 1.67", "O -2.28 -1.15 1.08", "O -1.30 1.81 -1.73", "O -1.77 -1.08 -1.96", "O -1.78 1.87 1.21", "Zr 2.03 0.58 2.12"], "next_state_found": {"method": "HSE06", "higher_by_eV": {"HSE06": 0.68}, "net_spin_μB": 0, "structure": "One Si lies between the sites, with 3 O at 1.65 to 1.72 Å and 1 Zr at 2.78 Å. A 7-fold site of Zr is empty, 1.66 Å from the Si."}}, {"method": "HSE06", "charge": -3, "stable_for_fermi_levels_eV": null, "net_spin_μB": 1, "structure": "One Si lies between the sites, with 3 O at 1.68 to 1.78 Å and 1 Zr at 2.78 Å. A 7-fold site of Zr is empty, 1.62 Å from the Si. Its largest moments, in μB, are 0.30 on Zr and 0.24 on Zr.", "energy_eV": {"HSE06": 3569.977}, "of_which_Kumagai_Oba_correction_eV": 1.062}, {"method": "HSE06", "charge": -4, "stable_for_fermi_levels_eV": null, "net_spin_μB": 0, "structure": "One Si lies between the sites, with 3 O at 1.74 to 1.90 Å and 2 Zr at 2.76 to 2.78 Å. A 7-fold site of Zr is empty, 1.65 Å from the Si.", "energy_eV": {"HSE06": 3575.469}, "of_which_Kumagai_Oba_correction_eV": 1.687}], "search": {"charges_tried": [-4, -3, -2, -1, 0, 1], "r2SCAN_relaxations_in_the_small_cell": 331, "r2SCAN_relaxations_in_the_main_cell": 34, "HSE06_relaxations": 26}, "host_crystal": {"lattice": "relaxed in r²SCAN", "primitive_cell_Å": ["5.1540 0.0000 -0.0098", "0.0000 5.2256 0.0000", "-0.8618 0.0000 5.2606"], "atoms_Å": ["Zr 0.9036 0.2201 1.5249", "Zr 3.3885 5.0055 3.7259", "Zr 3.8195 2.8328 1.0956", "Zr 0.4727 2.3927 4.1552", "O -0.1904 3.8812 2.7459", "O 4.4826 1.3444 2.5049", "O 4.0516 1.2684 5.1352", "O 0.2405 3.9572 0.1156", "O 1.6574 0.8734 3.4432", "O 2.6348 4.3522 1.8076", "O 2.2039 3.4861 4.4379", "O 2.0883 1.7394 0.8129"], "static_permittivity_in_r2SCAN_xx_yy_zz": [22.5, 21.0, 16.8], "supercells": {"small": {"atoms": 72, "nearest_image_Å": 9.6}, "main": {"atoms": 144, "nearest_image_Å": 12.5, "matrix": [[-1, -2, -1], [1, -2, 1], [-2, 1, 1]], "k_point": [0.23, -0.23, 0.208]}, "large": {"atoms": 288, "nearest_image_Å": 16}}}, "notes_on_the_results": {"notes_with_values_in_HSE06_unless_they_name_another_method": ["Si_Zr(-2) has more electrons than such parts usually hold, near the conduction band, so some may be the host's own.", "In HSE06 the host traps a hole by itself, 0.17 eV from the band's edge, so a further one that a defect holds no more than 0.05 eV deeper isn't counted."]}, "run_times": ["search of many r²SCAN relaxations, four at a time, in the small cell, 6 runs (72 atoms): 640 to 1,100 s each on 16 vCPUs (AMD EPYC).", "r²SCAN relaxation, in the main cell, 35 runs: 39 to 239 s each on 8 vCPUs (AMD EPYC).", "HSE06 band edges, in the primitive cell (12 atoms): 15 s on 32 vCPUs (AMD EPYC).", "r²SCAN band edges, in the primitive cell, 2 runs (12 atoms): 4 to 33 s each on 32 vCPUs (AMD EPYC).", "HSE06 relaxation, in the main cell, 27 runs: 6 to 25 s each on one H100.", "r²SCAN relaxation, in the large cell, 5 runs: 4 to 10 s each on one H100.", "PBE0 relaxation, in the main cell, 5 runs: 6 to 14 s each on one H100.", "PBE0 band edges, in the primitive cell (12 atoms): 13 s on 32 vCPUs (AMD EPYC)."]}